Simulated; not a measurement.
{"formula": "MgB2C2", "space_group": "Cmce", "property": "effective masses", "method": {"name": "r²SCAN without spin–orbit coupling or phonons, as the bare bands' conductivity masses, averaged over each edge's carriers at 300 K", "program": "The DFT code and BoltzTraP2 26.3.1", "known_error": "In our tests against HSE06 with spin–orbit coupling, r²SCAN's mean masses were 8% off for the electrons of 12 semiconductors and 13% off for the holes of nine, which were mostly too light."}, "notes": ["A carrier's mass is the harmonic mean over directions.", "The distance to the next band is the least at one k-point, among the states within 0.1 eV of the edge.", "Coordinates of k are in the reciprocal axes of the conventional cell.", "The remaining notes are on the crystal's structure and ground state.", "The gap in r²SCAN is typically 20 to 30% too narrow, by our tests."], "caution": "Some of these results are doubtful; see the notes after them.", "structure": {"cell": {"a": 10.881, "b": 9.429, "c": 7.413}, "sites": [["Mg", "8d", 0.1522, 0, 0], ["Mg", "8f", 0, 0.2211, 0.4893], ["B", "8e", 0.25, 0.0942, 0.25], ["B", "8f", 0, 0.0883, 0.2242], ["B", "16g", 0.1278, 0.1592, 0.7448], ["C", "8e", 0.25, 0.4268, 0.25], ["C", "8f", 0, 0.0795, 0.7697], ["C", "16g", 0.1245, 0.1746, 0.2237]], "relaxed_in": "r²SCAN", "starting_structure": "a calculated one from the Materials Project"}, "values": {"electron_mass_mₑ": 0.56, "electron_masses_by_direction_mₑ": {"along a": 0.3, "along b": 0.82, "along c": 1.3}, "electron_density_of_states_mass_mₑ": 1.4, "effective_density_of_conduction_states_at_300_K_per_cm3": 4.3e+19, "conduction_bottom_at": "zone-boundary point k = (1, 0, 0)", "distance_to_the_next_conduction_band_eV": 0.0, "hole_mass_mₑ": 0.64, "hole_masses_by_direction_mₑ": {"along a": 0.4, "along b": 0.48, "along c": 13}, "hole_density_of_states_mass_mₑ": 1.6, "effective_density_of_valence_states_at_300_K_per_cm3": 5e+19, "valence_top_at": "Γ", "distance_to_the_next_valence_band_eV": 0.0}, "ground_state": {"method": "r²SCAN", "program": "dft", "energy_above_hull_meV_per_atom": 0, "magnetic_order": "none"}, "notes_on_the_results": {"notes": ["Two bands meet at the conduction bottom.", "HSE06 puts the valence top near k = (0.75, 0.25, 0.17), so the holes' masses may differ from these."]}, "run_times": {"this_property": ["r²SCAN single point with band energies, 6 runs (40 atoms, 32 k-points): from 10 s (bands at 34 k-points) to 50 s (bands at 320 k-points) on 16 vCPUs (AMD EPYC), summing to 3.5 min.", "BoltzTraP2, band interpolation and Boltzmann transport (40 atoms, 7 bands, 699 irreducible k-points): 15 s on 4 vCPUs (AMD EPYC).", "Together these used 56 vCPU-minutes."]}}